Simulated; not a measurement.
{"title": "AsH₃(g) + Cl* → AsH₂* + HCl(g), at a surface Ge atom on Cl-covered Ge(110)", "sort": "exchange with a surface group", "process": "epitaxy on Ge from the vapour, or its doping, pretreatment or contamination", "equation": "AsH₃(g) + Cl* → AsH₂* + HCl(g)", "surface": "Cl-covered Ge(110): unreconstructed. Each dangling bond bears Cl. That layer is crowded, so taking an atom from it also relieves strain. The site is a surface Ge atom. In the equation, * marks a group on the surface.", "molecules": ["arsine"], "series": [{"series": "exchange with a surface group, as the reaction changes (crystal: Ge; face: (110); cover of the other sites: Cl; at a surface Ge atom)", "what_changes": "the reaction", "here": "AsH₃(g) + Cl* → AsH₂* + HCl(g)"}, {"series": "exchange with a surface group, as the crystal changes (reaction: AsH₃(g) + Cl* → AsH₂* + HCl(g); face: (110); cover of the other sites: Cl)", "what_changes": "the crystal", "here": "Ge, at a surface Ge atom"}, {"series": "exchange with a surface group, as the face changes (reaction: AsH₃(g) + Cl* → AsH₂* + HCl(g); crystal: Ge; cover of the other sites: Cl; at a surface Ge atom)", "what_changes": "the face", "here": "(110)"}], "method": {"slab": "The slab has 5 atomic layers, and was built at the bulk's r²SCAN+rVV10 lattice constants. Its lowest layer is held, as is the underside's ending of H. The top's reconstruction and cover were chosen, and weren't tested against others. For this record DFT relaxed all but the 24 held atoms of the slab's 84 (Ge₆₀H₁₂Cl₁₂), in a periodic cell of 12.00 by 11.31 Å at 90° (1.36 nm²) that is 27.5 Å high.", "dft": "Plane-wave PAW DFT in our DFT code, with a cutoff of 510 eV (around which the plane waves fade out), a 2×2 mesh of k-points shifted from Γ by 0.5 and 0.5 of a step, Gaussian smearing of 0.02 eV and a dipole correction. Each gas is one molecule in a box, at the same cutoff. Structures were converged on r²SCAN+rVV10's own forces, to 0.03 eV/Å unless a doubt says otherwise, by our optimiser, in which a learned potential only chooses the next point. Each energy is then a single point with a search for lower electronic states, magnetic ones included. The values in HSE06-D3(BJ), rev-vdW-DF2, RPBE and ωB97M-V are such single points on r²SCAN+rVV10's structures, and not those methods' own minima or saddles. RPBE has no dispersion term, so can put a state that dispersion binds, as it does a large adsorbed molecule, far too high.", "search": "Paths were searched with the potential PET-MAD (PET-MAD-S 1.6, learned from r²SCAN without spin), with D3(BJ) added. From 1 choice of reacting atoms it relaxed 106 poses with the bonds half made, tried to climb from 12 of them to saddles, and drove the bonds from 10 other starts, and found 22 paths, repeats included. 3 of the lowest paths were then tried in DFT. The record gives one that runs downhill from the gas if there is one, and otherwise the lowest, preferring those without side reactions. Each saddle has a negative curvature in DFT, and was followed down on both sides. A lower path, or another reaction altogether, may exist. Any barrier between the gas and the path's start wasn't searched for in DFT.", "clusters": "A value “on a cluster” is the slab's in ωB97M-V, plus the named method's less ωB97M-V's on H12AsClGe4, which is cut from each structure around the reacting atoms, with H on its 9 cut bonds. A gas is its own cluster. Those runs are our DFT code's, all-electron and scalar-relativistic, with the functionals in x2c-TZVPPall with added diffuse functions, and with no counterpoise correction. CCSD(T) is on restricted Hartree–Fock orbitals, with a frozen core and frozen natural orbitals, in x2c-TZVPPall, and MP2 adds the step to x2c-QZVPPall with diffuse functions, without extrapolating. Whatever the cluster leaves out, such as most of a molecule's binding by dispersion, stays the hybrid's. As a test of the cut, the change from r²SCAN+rVV10 to ωB97M-V in the barrier differs by 0.06 eV between cluster and slab, or 3% of that value.", "zero_point_terms": "They are harmonic, from the vibrations of 9 atoms at and around the reacting bonds, with all the others held. Each is for r²SCAN+rVV10's own states, and needn't suit a method whose value is between others.", "warnings": "The optimiser's points go through the program's interface for dynamics, which can warn of a trajectory's energy whenever the search jumps to an unrelated structure. A real change of electronic state at a given structure shows against its single point, and is then listed as a doubt."}, "known_errors": ["This sort of step hasn't been checked against measurements. Where 17 of our saddles' energies from the gas were set against experiments, mostly for small molecules on silicon and metals, r²SCAN+rVV10 was off by 0.38 eV on average (70% of their mean size), and too low in 16. On the same structures the error was 0.30 eV (55%) in rev-vdW-DF2, 0.28 eV (51%) in RPBE.", "In 94 random steps of this kind, a second search with two to four times the tries found a path more than 0.1 eV lower, or one with no barrier, in 6, where barriers averaged 1.0 eV. Six slower ones hadn't ended, and neither search can find a mechanism that wasn't among its routes.", "On our structures, mostly of non-metals, VASP's single points repeated 133 of r²SCAN+rVV10's barriers to 0.008 eV on average (1% of their mean size), and 159 reaction energies to 0.012 eV (1%). A finer k-mesh moved such values by under 0.01 eV on average (under 1%), and by 0.17 eV at most.", "Energies are electronic ones, extrapolated to no smearing, with no zero-point, thermal or entropy terms and no spin–orbit coupling. They hold for this slab and coverage, and the slab's size wasn't varied for this case."], "reacting_bonds": {"site_and_mechanism": "the two bonds swap partners", "bonds_to_form": ["As85–Ge8", "H86–Cl83"], "bonds_to_break": ["As85–H86", "Ge8–Cl83"]}, "outcome": "One saddle was found on the path.", "values": [{"quantity": "barrier", "definition": "The energy of the saddle less that of the path's start.", "eV": {"r²SCAN+rVV10": 2.1, "CCSD(T) on a cluster": 2.26, "HSE06-D3(BJ)": 2.02, "rev-vdW-DF2": 1.96, "RPBE": 2.78, "ωB97M-V": 2.31}, "agreement": "The slab's 4 methods with dispersion span 0.35 eV, or 17% of r²SCAN+rVV10's value.", "zero_point_term_to_add_eV": {"r²SCAN+rVV10": -0.04}}, {"quantity": "saddle's energy from the gas", "definition": "The energy of the saddle less that of the reactants apart. It's negative where the saddle lies below the gas's level.", "eV": {"r²SCAN+rVV10": 1.88, "CCSD(T) on a cluster": 2.04, "HSE06-D3(BJ)": 1.82, "rev-vdW-DF2": 1.69, "RPBE": 2.84, "ωB97M-V": 2.09}, "agreement": "The slab's 4 methods with dispersion agree on the sign, and span 0.40 eV, or 21% of r²SCAN+rVV10's value. RPBE, without dispersion, has the same sign as r²SCAN+rVV10.", "zero_point_term_to_add_eV": {"r²SCAN+rVV10": -0.01}}, {"quantity": "reverse barrier", "definition": "The energy of the saddle less that of the path's end.", "eV": {"r²SCAN+rVV10": 2.25, "CCSD(T) on a cluster": 2.51, "HSE06-D3(BJ)": 2.28, "rev-vdW-DF2": 2.16, "RPBE": 2.83, "ωB97M-V": 2.5}, "agreement": "The slab's 4 methods with dispersion span 0.34 eV, or 15% of r²SCAN+rVV10's value.", "zero_point_term_to_add_eV": {"r²SCAN+rVV10": -0.04}}, {"quantity": "largest rise", "definition": "Each method's own largest rise from one state to a later one, between the reactants and the products, among the states that it calculated. In r²SCAN+rVV10 it's from the path's start to the saddle.", "eV": {"r²SCAN+rVV10": 2.1, "CCSD(T) on a cluster": 2.26, "HSE06-D3(BJ)": 2.02, "rev-vdW-DF2": 1.96, "RPBE": 2.84, "ωB97M-V": 2.31}, "agreement": "The slab's 4 methods with dispersion span 0.35 eV, or 17% of r²SCAN+rVV10's value.", "zero_point_term_to_add_eV": {"r²SCAN+rVV10": -0.04}}, {"quantity": "adsorption energy", "definition": "The energy of the path's start less that of the reactants apart. It's negative where the gas binds, before it reacts. Only places near the reacting sites were searched.", "eV": {"r²SCAN+rVV10": -0.21, "CCSD(T) on a cluster": -0.22, "HSE06-D3(BJ)": -0.2, "rev-vdW-DF2": -0.27, "RPBE": 0.06, "ωB97M-V": -0.22}, "agreement": "The slab's 4 methods with dispersion agree on the sign, and span 0.07 eV, or 33% of r²SCAN+rVV10's value. RPBE, without dispersion, has the opposite sign to r²SCAN+rVV10.", "zero_point_term_to_add_eV": {"r²SCAN+rVV10": 0.02}}, {"quantity": "reaction energy", "definition": "The energy of the products apart less that of the reactants apart. It's negative where the step releases energy. The surface after was relaxed from this path's end, and may not be in its lowest form.", "eV": {"r²SCAN+rVV10": -0.16, "CCSD(T) on a cluster": -0.26, "HSE06-D3(BJ)": -0.23, "rev-vdW-DF2": -0.28, "RPBE": -0.01, "ωB97M-V": -0.21}, "agreement": "The slab's 4 methods with dispersion agree on the sign, and span 0.12 eV, or 75% of r²SCAN+rVV10's value.", "zero_point_term_to_add_eV": {"r²SCAN+rVV10": 0.0}}, {"quantity": "reaction energy before anything leaves", "definition": "The energy of the path's end less that of the reactants apart.", "eV": {"r²SCAN+rVV10": -0.37, "CCSD(T) on a cluster": -0.47, "HSE06-D3(BJ)": -0.46, "rev-vdW-DF2": -0.47, "RPBE": 0.01, "ωB97M-V": -0.42}, "agreement": "The slab's 4 methods with dispersion agree on the sign, and span 0.10 eV, or 27% of r²SCAN+rVV10's value.", "zero_point_term_to_add_eV": {"r²SCAN+rVV10": 0.02}}, {"quantity": "desorption energy of what leaves", "definition": "The energy of the products apart less that of the path's end. It includes the surface's relaxation afterwards, and no barrier to it was searched for.", "eV": {"r²SCAN+rVV10": 0.21, "CCSD(T) on a cluster": 0.21, "HSE06-D3(BJ)": 0.23, "rev-vdW-DF2": 0.2, "RPBE": -0.03, "ωB97M-V": 0.21}, "agreement": "The slab's 4 methods with dispersion agree on the sign, and span 0.03 eV, or 14% of r²SCAN+rVV10's value.", "zero_point_term_to_add_eV": {"r²SCAN+rVV10": -0.03}}], "rate_constants": {"about": "log₁₀ of rates in s⁻¹ over one saddle at one site, by harmonic transition-state theory. Each takes its method's energies, and r²SCAN+rVV10's quantum vibrations of the atoms that the zero-point terms cover, with those under 50 cm⁻¹ raised to that. The spread is that of the methods with dispersion. It isn't the whole error, since tunnelling, other paths, anharmonic motion and the other atoms' entropy are left out. None is given where a barrier is too low for the theory, or from a molecule that the method binds by under 3kT. They haven't been checked against measurements, and aren't rates of growth or etching.", "tables": [{"of": "From the gas over the saddle. It's for a free site and an ideal gas at 1 Torr, and holds while adsorbed molecules mostly desorb again. None is given where they would mostly fill the site.", "rates": [{"celsius": 300, "log10_per_second": {"r²SCAN+rVV10": -15.0, "CCSD(T) on a cluster": -16.4, "HSE06-D3(BJ)": -14.4, "rev-vdW-DF2": -13.3, "RPBE": -23.4, "ωB97M-V": -16.7}, "spread_in_decades": 3.4}, {"celsius": 400, "log10_per_second": {"r²SCAN+rVV10": -12.4, "CCSD(T) on a cluster": -13.6, "HSE06-D3(BJ)": -11.9, "rev-vdW-DF2": -11.0, "RPBE": -19.6, "ωB97M-V": -13.9}, "spread_in_decades": 2.9}, {"celsius": 500, "log10_per_second": {"r²SCAN+rVV10": -10.5, "CCSD(T) on a cluster": -11.6, "HSE06-D3(BJ)": -10.1, "rev-vdW-DF2": -9.3, "RPBE": -16.8, "ωB97M-V": -11.9}, "spread_in_decades": 2.6}]}, {"of": "From the path's start over the saddle. The molecule can desorb instead, so this doesn't rank gases by how readily they react.", "rates": [{"celsius": 300, "log10_per_second": {"r²SCAN+rVV10": -7.3, "CCSD(T) on a cluster": -8.7, "HSE06-D3(BJ)": -6.6, "rev-vdW-DF2": -6.1, "RPBE": null, "ωB97M-V": -9.2}, "spread_in_decades": 3.1}, {"celsius": 400, "log10_per_second": {"r²SCAN+rVV10": -4.7, "CCSD(T) on a cluster": -5.9, "HSE06-D3(BJ)": -4.1, "rev-vdW-DF2": -3.6, "RPBE": null, "ωB97M-V": -6.2}, "spread_in_decades": 2.6}, {"celsius": 500, "log10_per_second": {"r²SCAN+rVV10": null, "CCSD(T) on a cluster": null, "HSE06-D3(BJ)": null, "rev-vdW-DF2": -1.8, "RPBE": null, "ωB97M-V": null}}]}, {"of": "Backwards from the path's end over the saddle. The molecule can desorb instead, so this doesn't rank gases by how readily they react.", "rates": [{"celsius": 300, "log10_per_second": {"r²SCAN+rVV10": -8.7, "CCSD(T) on a cluster": -11.0, "HSE06-D3(BJ)": -8.9, "rev-vdW-DF2": -7.9, "RPBE": null, "ωB97M-V": -10.9}, "spread_in_decades": 3.1}, {"celsius": 400, "log10_per_second": {"r²SCAN+rVV10": -5.8, "CCSD(T) on a cluster": -7.8, "HSE06-D3(BJ)": -6.0, "rev-vdW-DF2": null, "RPBE": null, "ωB97M-V": -7.7}}, {"celsius": 500, "log10_per_second": {"r²SCAN+rVV10": null, "CCSD(T) on a cluster": null, "HSE06-D3(BJ)": -3.9, "rev-vdW-DF2": null, "RPBE": null, "ωB97M-V": null}}]}]}, "states": {"about": "All of these are r²SCAN+rVV10's, unless a key names another method. An atom's number is its place in the cell, and a bonded neighbour is any atom within about 1.3 times the sum of the covalent radii, which at a saddle can be a mere contact. Energies count from the surface before the step, with any arriving gas far away. An imaginary wavenumber is from DFT's curvature along a direction that the optimiser's model gave, so its size is a lower limit. Stiff vibrations are the harmonic ones above 1300 cm⁻¹, of the atoms around the reacting bonds alone. Bader's charges are left out where their basins were doubtful, and on a slab with covalent bonds between like atoms, where their signs can mislead. Löwdin's are on another scale, and are too positive by the electrons that their orbitals miss, as their mean shows. A slab's gap and edges are those of the whole thin slab at its k-points, surface states and underside included, so they aren't the material's own. Those points omit Γ, so they can overstate even the slab's gap, and serve only to compare states. Where a molecule has no bound empty level, its LUMO is a state of its box. The dipole is the whole cell's, and is positive where its positive end is on top.", "in_order": [{"state": "the surface before the step", "is": "a minimum", "lengths_Å": {"Ge8–Cl83": 2.14}, "bonded_neighbours_Å": {"Ge8": "Cl83 2.14, Ge5 2.41, Ge4 2.41, Ge20 2.43", "Cl83": "Ge8 2.14"}, "loewdin_charges_e": {"Ge8": 0.3, "Cl83": -0.18, "mean of all atoms": 0.03}, "gap_eV": {"r²SCAN+rVV10": 1.99, "HSE06-D3(BJ)": 2.4}, "band_edges_from_the_vacuum_eV": {"r²SCAN+rVV10": {"highest_filled": -6.7, "lowest_empty": -4.71}, "HSE06-D3(BJ)": {"highest_filled": -6.96, "lowest_empty": -4.56}}, "dipole_e_Å": -1.37}, {"state": "the arriving gas", "is": "a molecule of AsH₃", "lengths_Å": {"As85–H86": 1.52}, "stiff_vibrations_per_cm": [2189, 2204, 2204], "bonded_neighbours_Å": {"As85": "H88 1.52, H87 1.52, H86 1.52", "H86": "As85 1.52"}, "loewdin_charges_e": {"As85": 0.09, "H86": 0.03, "mean of all atoms": 0.04}, "homo_lumo_gap_eV": {"r²SCAN+rVV10": 6.79, "HSE06-D3(BJ)": 6.85}}, {"state": "the path's start", "is": "a minimum", "energy_eV": -0.21, "lengths_Å": {"As85–Ge8": 5.36, "H86–Cl83": 3.33, "As85–H86": 1.52, "Ge8–Cl83": 2.15}, "stiff_vibrations_per_cm": [2180, 2197, 2201], "bonded_neighbours_Å": {"Ge8": "Cl83 2.15, Ge5 2.41, Ge4 2.41, Ge20 2.47", "Cl83": "Ge8 2.15", "As85": "H86 1.52, H88 1.52, H87 1.52", "H86": "As85 1.52"}, "loewdin_charges_e": {"Ge8": 0.3, "Cl83": -0.17, "As85": 0.08, "H86": 0.02, "mean of all atoms": 0.03}, "gap_eV": {"r²SCAN+rVV10": 1.91, "HSE06-D3(BJ)": 2.32}, "dipole_e_Å": -1.36}, {"state": "the saddle", "is": "a saddle", "energy_eV": 1.88, "lengths_Å": {"As85–Ge8": 2.5, "H86–Cl83": 1.52, "As85–H86": 1.73, "Ge8–Cl83": 3.1}, "angles_deg": {"H86–As85–Ge8": 87, "Cl83–Ge8–As85": 64, "As85–H86–Cl83": 134, "Ge8–Cl83–H86": 70}, "imaginary_wavenumber_per_cm": 371, "stiff_vibrations_per_cm": [2241, 2290], "bonded_neighbours_Å": {"Ge8": "Ge5 2.40, Ge4 2.41, Ge20 2.49, As85 2.50", "Cl83": "H86 1.52", "As85": "H88 1.50, H87 1.50, H86 1.73, Ge8 2.50", "H86": "Cl83 1.52, As85 1.73"}, "loewdin_charges_e": {"Ge8": 0.1, "Cl83": -0.25, "As85": 0.28, "H86": 0.17, "mean of all atoms": 0.03}, "gap_eV": {"r²SCAN+rVV10": 1.8, "HSE06-D3(BJ)": 2.2}, "dipole_e_Å": -0.99}, {"state": "the path's end", "is": "a minimum", "energy_eV": -0.37, "lengths_Å": {"As85–Ge8": 2.46, "H86–Cl83": 1.29, "As85–H86": 3.79, "Ge8–Cl83": 5.9}, "stiff_vibrations_per_cm": [2159, 2193, 2872], "bonded_neighbours_Å": {"Ge8": "Ge4 2.42, Ge5 2.42, Ge20 2.48, As85 2.46", "Cl83": "H86 1.29", "As85": "H88 1.52, H87 1.53, Ge8 2.46", "H86": "Cl83 1.29"}, "loewdin_charges_e": {"Ge8": 0.08, "Cl83": -0.2, "As85": 0.17, "H86": 0.26, "mean of all atoms": 0.03}, "gap_eV": {"r²SCAN+rVV10": 1.89, "HSE06-D3(BJ)": 2.3}, "dipole_e_Å": -1.38}, {"state": "the surface after the step", "is": "a minimum", "lengths_Å": {"As85–Ge8": 2.46}, "stiff_vibrations_per_cm": [2164, 2193], "bonded_neighbours_Å": {"Ge8": "Ge4 2.42, Ge5 2.42, Ge20 2.48, As85 2.46", "As85": "H88 1.52, H87 1.52, Ge8 2.46"}, "loewdin_charges_e": {"Ge8": 0.08, "As85": 0.15, "mean of all atoms": 0.03}, "gap_eV": {"r²SCAN+rVV10": 1.89, "HSE06-D3(BJ)": 2.3}, "band_edges_from_the_vacuum_eV": {"r²SCAN+rVV10": {"highest_filled": -6.43, "lowest_empty": -4.54}, "HSE06-D3(BJ)": {"highest_filled": -6.66, "lowest_empty": -4.36}}, "dipole_e_Å": -1.18}, {"state": "the leaving gas", "is": "a molecule of HCl", "lengths_Å": {"H86–Cl83": 1.28}, "stiff_vibrations_per_cm": [2970], "bonded_neighbours_Å": {"Cl83": "H86 1.28", "H86": "Cl83 1.28"}, "loewdin_charges_e": {"Cl83": -0.19, "H86": 0.28, "mean of all atoms": 0.05}, "homo_lumo_gap_eV": {"r²SCAN+rVV10": 7.77, "HSE06-D3(BJ)": 8.29}}]}, "structures": {"about": "Positions in Å of the reacting groups and the atoms that hold them, with the vacuum along +z. The slab is periodic in its plane, so two bonded atoms may be printed a cell apart. The minima and saddles are r²SCAN+rVV10's.", "the path's start": "Ge4 2.00 4.25 15.07; Ge5 6.00 4.25 15.07; Ge8 4.00 5.58 15.22; Ge20 4.00 7.09 13.27; Cl83 4.00 6.12 17.31; As85 3.93 3.30 20.07; H86 5.07 4.28 19.87; H87 3.97 3.47 21.57; H88 2.89 4.39 19.92", "the saddle": "Ge4 2.02 4.17 15.05; Ge5 6.03 4.17 14.89; Ge8 4.04 5.46 15.29; Ge20 4.01 7.07 13.39; Cl83 3.79 8.35 16.37; As85 4.24 5.75 17.76; H86 4.32 7.44 17.46; H87 5.00 4.55 18.26; H88 2.85 5.41 18.20", "the path's end": "Ge4 2.06 4.29 15.08; Ge5 5.94 4.28 15.04; Ge8 4.00 5.69 15.40; Ge20 4.01 7.04 13.33; Cl83 3.73 9.29 20.07; As85 4.11 6.21 17.80; H86 3.83 9.82 18.91; H87 4.40 4.73 18.00; H88 2.62 5.94 17.93"}, "run_times": ["relaxations with the learned potential PET-MAD and D3(BJ) (84 atoms): 39 s on 8 vCPUs (AMD EPYC).", "search for the step's paths with the learned potential PET-MAD and D3(BJ) (88 atoms): 1,152 s on 16 vCPUs (AMD EPYC).", "r²SCAN+rVV10 relaxation in our DFT code, with the learned potential PET-MAD choosing the steps, 4 runs (84 to 88 atoms): 97 to 144 s each on 16 vCPUs (AMD EPYC, Intel Xeon).", "r²SCAN+rVV10 single point in our DFT code, with a search for lower electronic states, 7 runs (84 to 88 atoms): 143 to 488 s each on 16 vCPUs (AMD EPYC, Intel Xeon).", "r²SCAN+rVV10 relaxation of a molecule in our DFT code, with the learned potential PET-MAD choosing the steps, 2 runs (2 to 4 atoms): 14 to 28 s each on 8 vCPUs (AMD EPYC, Intel Xeon).", "r²SCAN+rVV10 single point of a molecule in our DFT code, with a search for lower electronic states, 2 runs (2 to 4 atoms): 15 to 16 s each on 8 vCPUs (AMD EPYC, AMD EPYC 9755).", "r²SCAN+rVV10 search for saddles and their ends in our DFT code, with the learned potential PET-MAD choosing the steps (88 atoms): 1,513 s on 16 vCPUs (AMD EPYC).", "rev-vdW-DF2 single point of a molecule in our DFT code, with a search for lower electronic states, 2 runs (2 to 4 atoms): 11 to 31 s each on 8 vCPUs (AMD EPYC, Intel Xeon).", "RPBE single point of a molecule in our DFT code, with a search for lower electronic states, 2 runs (2 to 4 atoms): 7 to 19 s each on 8 vCPUs (AMD EPYC, Intel Xeon).", "HSE06-D3(BJ) single point of a molecule in our DFT code, with a search for lower electronic states, 2 runs (2 to 4 atoms): 11 to 12 s each on 8 vCPUs (AMD EPYC, AMD EPYC 9755).", "ωB97M-V single point of a molecule in our DFT code, with a search for lower electronic states, 2 runs (2 to 4 atoms): 36 to 83 s each on 8 vCPUs (AMD EPYC, Intel Xeon).", "rev-vdW-DF2 single point in our DFT code, with a search for lower electronic states (84 atoms): 103 s on 16 vCPUs (AMD EPYC).", "RPBE single point in our DFT code, with a search for lower electronic states (84 atoms): 72 s on 16 vCPUs (AMD EPYC).", "HSE06-D3(BJ) single point in our DFT code, with a search for lower electronic states (84 atoms): 20 s on one H200.", "ωB97M-V single point in our DFT code, with a search for lower electronic states (84 atoms): 62 s on one H200.", "rev-vdW-DF2 single points on 4 structures in our DFT code, with a search for lower electronic states (88 atoms): 397 s on 16 vCPUs (AMD EPYC).", "RPBE single points on 4 structures in our DFT code, with a search for lower electronic states (88 atoms): 350 s on 16 vCPUs (AMD EPYC).", "HSE06-D3(BJ) single points on 4 structures in our DFT code, with a search for lower electronic states (88 atoms): 3,477 s on 16 vCPUs (AMD EPYC).", "a run of our DFT code that needed more memory (88 atoms): 8,915 s on 16 vCPUs (AMD EPYC).", "ωB97M-V single points on 4 structures in our DFT code, with a search for lower electronic states (88 atoms): 286 s on one H100.", "r²SCAN+rVV10 force constants by finite differences in our DFT code, 5 runs (84 to 88 atoms): 500 to 1,207 s each on 16 vCPUs (AMD EPYC).", "r²SCAN+rVV10 force constants by finite differences in our DFT code, 2 runs (2 to 4 atoms): 26 to 38 s each on 8 vCPUs (AMD EPYC).", "single points of a molecule or a capped cluster in HSE06-D3(BJ), ωB97M-V, r²SCAN+rVV10, in a triple-zeta basis, in our DFT code, 7 runs (2 to 18 atoms): 3 to 47 s each on 8 vCPUs (AMD EPYC, AMD EPYC 9755, Intel Xeon).", "CCSD(T) of a molecule or a capped cluster in a triple-zeta basis, with MP2 in a quadruple-zeta one, in our DFT code, 2 runs (14 to 16 atoms): 53 to 117 s each on 16 vCPUs (AMD EPYC, Intel Xeon).", "CCSD(T) of a molecule or a capped cluster in a triple-zeta basis, with MP2 in a quadruple-zeta one, in our DFT code, 2 runs (2 to 4 atoms): 5 to 7 s each on 8 vCPUs (AMD EPYC, Intel Xeon).", "CCSD(T) of a molecule or a capped cluster in a triple-zeta basis, with MP2 in a quadruple-zeta one, in our DFT code, 3 runs (18 atoms): 48 to 95 s each on 32 vCPUs (AMD EPYC, Intel Xeon)."]}